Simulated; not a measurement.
{"formula": "CsAu3S2", "space_group": "P-3m1", "property": "relaxed structure and formation energy", "method": {"name": "r²SCAN+rVV10", "program": "our DFT code", "known_error": "On compounds with a large volume per atom in our tests, it missed measured formation enthalpies by 0.06 eV per atom and volumes by 1.7% on average. Its competing phases and elements may have used any of our builds. Put on one zero, their energies agreed within 0.13 meV per atom in nine of ten, but about one magnetic run in fifty ended in another state."}, "notes": ["A learned potential took the relaxation's first steps, and DFT finished it. No distortion of lower symmetry was looked for, except any that an order of spins or orbitals brings, so the crystal may be unstable against one.", "The values with spin–orbit coupling rest on a further run, with no atom moved. All the others leave it out. In our tests on six compounds, our DFT code and VASP differed by 0.01 eV per atom on average in the coupling's effect on the formation energy.", "The hull is built from a list of measured and predicted phases of these elements, in the same method. Most of those were relaxed by a learned potential and then loosely by DFT, which in a few left the potential's cell as it was.", "In our tests the cohesive energies of 22 transition metals missed by 0.4 eV per atom on average, and a compound carries its elements' errors in proportion.", "The formation energy is relative to bcc Cs, fcc Au and orthorhombic S₈.", "The gap in r²SCAN+rVV10 is typically 20 to 30% too narrow, by our tests.", "With spin–orbit coupling a gap in r²SCAN+rVV10 is usually too narrow, so it needn't be nearer the real one than the gap without."], "caution": "Some of these results are doubtful; see the notes after them.", "structure": {"cell": {"a": 6.218, "c": 4.984}, "sites": [["Cs", "1a", 0, 0, 0], ["Au", "3f", 0.5, 0, 0.5], ["S", "2d", "1/3", "2/3", 0.2021]], "relaxed_in": "r²SCAN+rVV10", "before_relaxation": {"source": "a measured one from the Crystallography Open Database", "space_group": "P-3m1", "cell": {"a": 6.192, "c": 5.08}, "sites": [["Cs", "1a", 0, 0, 0], ["Au", "3f", 0.5, 0, 0.5], ["S", "2d", "1/3", "2/3", 0.207]]}}, "values": {"formation_energy_eV_per_atom": -0.515, "energy_above_hull_meV_per_atom": 0, "cohesive_energy_eV_per_atom": 3.58, "band_gap_eV": 2.1, "gap_is_direct": false, "least_direct_gap_eV": 2.17, "density_g_per_cm3": 7.84, "volume_Å3_per_atom": 27.81, "magnetic_order": "none", "formation_energy_with_spin_orbit_eV_per_atom": -0.498, "band_gap_with_spin_orbit_eV": 1.89, "least_direct_gap_with_spin_orbit_eV": 1.89, "dimensions_of_bonding": 3, "is_polar": false, "nearest_neighbours_Å": {"Au–S": 2.33, "Cs–S": 3.73}, "neighbours": {"Cs": "6 S at 3.73 Å", "Au": "2 S at 2.33 Å (180° apart)", "S": "3 Au at 2.33 Å and 3 Cs at 3.73 Å"}, "shortest_distances_of_other_pairs_Å": {"Au–Au": 3.11, "Cs–Au": 3.98}, "lowest_mixture_of_other_formulas": [{"formula": "Cs4Au6S5", "space_group": "P31m", "share_of_atoms": 0.625, "formation_energy_eV_per_atom": -0.742, "structure_is_from": "the Materials Project"}, {"formula": "AuS", "space_group": "C2/m", "share_of_atoms": 0.25, "formation_energy_eV_per_atom": -0.089, "structure_is_from": "our own calculations"}, {"formula": "Au", "share_of_atoms": 0.125}], "energy_above_that_mixture_meV_per_atom": -29}, "measured": ["Measured at an unlisted temperature: a = 6.192 Å and c = 5.080 Å (Klepp and Weithaler, Journal of Alloys and Compounds, 1996; COD 1510489). The relaxed volume is 1.1% smaller. In the measured cell, the relaxed fractional coordinates put every atom within 0.03 Å of its measured place.", "Measured: volume 28.11 Å³/atom (diffraction)."], "repeats": [{"of": "relaxation and ground state", "report": ["VASP relaxed CsAu₃S₂ again in r²SCAN+rVV10, from our DFT code's structure but with its own starting spins, with VASP's own PAW files and energies of the elements. Our DFT code's values are in brackets.", "It has space group P-3m1, with a = 6.268 Å (6.218 Å), c = 4.925 Å (4.984 Å), and no atom shifted by more than 0.004 Å within the cell.", "Formation energy: −0.523 eV per atom (−0.515).", "Volume: 27.93 Å³ per atom (27.81).", "Gap: 2.19 eV (2.10)."], "run_times": {"this_calculation": ["The learned potential PET-OMat, finite-difference Hessian to precondition DFT's relaxation (6 atoms): 13 s on 4 vCPUs (AMD EPYC)."]}}], "notes_on_the_results": {"notes": ["Learned potentials relaxed some other structures of this formula and put them higher, and DFT didn't calculate them, so one may still be lower.", "No moments survive from a start with parallel spins.", "The band gap is indirect, from A to M. The least direct gap lies at A."]}, "run_times": {"relaxation_and_ground_state": ["Our DFT code, r²SCAN+rVV10 single point, 3 runs (6 atoms): from 6 s (48 k-points) to 9 s (252 k-points) on 4 vCPUs (AMD EPYC), summing to 23 s.", "Our DFT code, r²SCAN+rVV10 relaxation (6 atoms, 60 k-points, 7 steps): 9 s on 4 vCPUs (AMD EPYC).", "Our DFT code, r²SCAN+rVV10 single point with band energies, 2 runs (6 atoms, 80 k-points): 7 s (bands at 17 k-points) and 9 s (bands at 69 k-points) on 4 vCPUs (AMD EPYC).", "Our DFT code, r²SCAN+rVV10+SOC single point with band energies (6 atoms, 48 k-points, bands at 9 k-points): 11 s on 4 vCPUs (AMD EPYC).", "Our DFT code, r²SCAN+rVV10+SOC single point with band energies (6 atoms, 48 k-points, with a search for the band edges over many further k-points): 7 s on 16 vCPUs (AMD EPYC).", "Together these used 5.8 vCPU-minutes."]}}